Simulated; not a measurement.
{"series": "cyclo[C(CH2CH3)(SiI3)CHCHCHCH]*, on the clean faces of conductors", "what_changes": "the face", "about": "These values are gathered from the members' own records, and the series may have further members that aren't given here. A pair of members is compared in the methods that have both. The methods disagree on it if two put it in opposite orders, each by more than any stated margin, and it's otherwise too close to tell if one is within that margin. Signs are counted likewise. A percentage is null where the mean size is within the margin. Agreement between methods doesn't show that they're right.", "quantities": [{"quantity": "the energy of cyclo[C(CH2CH3)(SiI3)CHCHCHCH](g) → cyclo[C(CH2CH3)(SiI3)CHCHCHCH]*, in eV", "methods_and_checks": ["Plane-wave PAW DFT. rev-vdW-DF2 made the structures and vibrations, from starts that learned potentials proposed, and r²SCAN+rVV10, optB88-vdW and RPBE are single points on those structures. optB88-vdW is close kin to rev-vdW-DF2, so their agreement shows little, and RPBE has no dispersion, so it binds large fragments too weakly. A star marks what is adsorbed. Each fragment is alone in its cell on a clean face, where a film that grows is crowded and rough. Energies are electronic, with no zero-point energy unless they say so. Against 9 binding energies of H, O and small molecules on Ru, Rh and Ir, derived from measurements, the mean absolute error was 0.33 eV (29% of the mean size) in rev-vdW-DF2, 0.49 (43%) in r²SCAN+rVV10, 0.33 (29%) in optB88-vdW and 0.29 (25%) in RPBE. In rev-vdW-DF2, all of them were too strong. RPBE's error is mostly that of NH₃ and two alkanes, which it binds too weakly or not at all. In rev-vdW-DF2, 7 differences between them of over 0.2 eV (0.61 on average) were 25% off, and 100% had the right sign. So rev-vdW-DF2 missed our pass mark (0.2 eV and 25%, with differences under 50% off and 85% right in sign). Trends between faces are barely tested. No measured case had a halogen, a precursor or a large ligand, or was on Mo or a compound."], "members": [{"member": "CoSi₂(110)", "rev-vdW-DF2": -1.22, "r²SCAN+rVV10": -1.3, "optB88-vdW": -1.34, "RPBE": 0.11}, {"member": "CoSi₂(111)", "rev-vdW-DF2": -0.8, "r²SCAN+rVV10": -0.83, "optB88-vdW": -0.96, "RPBE": 0.33}, {"member": "CsCl-type RuSi(110)", "rev-vdW-DF2": -1.42, "r²SCAN+rVV10": -1.53, "optB88-vdW": -1.47, "RPBE": 0.12}, {"member": "IrSi(011)", "rev-vdW-DF2": -1.9, "r²SCAN+rVV10": -2.27, "optB88-vdW": -1.87, "RPBE": -0.06}, {"member": "NiSi(010)", "rev-vdW-DF2": -2.17, "r²SCAN+rVV10": -2.53, "optB88-vdW": -2.17, "RPBE": -0.37}, {"member": "NiSi(111)", "rev-vdW-DF2": -1.88, "r²SCAN+rVV10": -2.14, "optB88-vdW": -1.86, "RPBE": -0.12}, {"member": "NiSi₂(111)", "rev-vdW-DF2": -1.09, "r²SCAN+rVV10": -1.21, "optB88-vdW": -1.23, "RPBE": 0.49}, {"member": "δ-Ni₂Si(100)", "rev-vdW-DF2": -2.07, "r²SCAN+rVV10": -2.33, "optB88-vdW": -2.05, "RPBE": -0.37}], "agreement": {"margin": 0.05, "all methods but RPBE": {"on_each_member's_sign": {"agree": 8, "disagree": 0}, "on_each_pair's_order": {"agree": 27, "disagree": 0, "too_close_to_tell": 1}}, "all methods": {"on_each_member's_sign": {"agree": 4, "disagree": 4}, "on_each_pair's_order": {"agree": 24, "disagree": 2, "too_close_to_tell": 2}}, "r²SCAN+rVV10 against rev-vdW-DF2": {"on_each_member's_sign": {"agree": 8, "disagree": 0}, "on_each_pair's_order": {"agree": 27, "disagree": 0, "too_close_to_tell": 1}, "mean_difference": -0.199, "mean_absolute_difference_as_percent_of_the_mean_size": 12.7, "mean_absolute_difference_in_changes_between_members_as_percent_of_their_mean_size": 25.7}, "optB88-vdW against rev-vdW-DF2": {"on_each_member's_sign": {"agree": 8, "disagree": 0}, "on_each_pair's_order": {"agree": 27, "disagree": 0, "too_close_to_tell": 1}, "mean_difference": -0.05, "mean_absolute_difference_as_percent_of_the_mean_size": 4.3, "mean_absolute_difference_in_changes_between_members_as_percent_of_their_mean_size": 15.3}, "RPBE against rev-vdW-DF2": {"on_each_member's_sign": {"agree": 4, "disagree": 4}, "on_each_pair's_order": {"agree": 24, "disagree": 1, "too_close_to_tell": 3}, "mean_difference": 1.58, "mean_absolute_difference_as_percent_of_the_mean_size": 101.0, "mean_absolute_difference_in_changes_between_members_as_percent_of_their_mean_size": 47.7}}}]}